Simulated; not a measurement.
{"formula": "Sc2Pt2InAl3", "space_group": "Cm", "property": "electric field gradients and quadrupole couplings", "method": {"name": "r²SCAN", "program": "dft", "known_error": "These runs use's own PAW data, which differ from the ground state's."}, "notes": ["The gradients are for atoms at rest. Vzz is the tensor's principal value of largest size. A coupling is the size of eQVzz/h, for the isotope's tabulated quadrupole moment Q (Stone, IAEA, INDC(NDS)-0833, 2021). A site's number counts its element's sites in the structure's order.", "Spin–orbit coupling is left out, which can move the gradients at and beside Pt and In. In our tests it moved some heavy elements' by next to nothing, and Bi's in Bi₂Se₃ by over half."], "caution": "Some of these results are doubtful; see the notes after them.", "structure": {"cell": {"a": 9.874, "b": 4.203, "c": 6.964, "beta": 90.46}, "sites": [["Sc", "2a", 0, 0, 0], ["Sc", "2a", 0.1471, 0, 0.527], ["Pt", "2a", 0.2757, 0, 0.0114], ["Pt", "2a", 0.8566, 0, 0.5354], ["In", "2a", 0.4506, 0, 0.3131], ["Al", "2a", 0.4288, 0, 0.7201], ["Al", "2a", 0.7079, 0, 0.8246], ["Al", "2a", 0.7261, 0, 0.2182]], "relaxed_in": "r²SCAN", "starting_structure": "a calculated one from the Open Quantum Materials Database"}, "values": {"sites": {"Sc1": {"Vzz_1e21_V_per_m2": -4.28, "asymmetry": 0.66, "isotope": "45Sc", "quadrupole_coupling_size_MHz": 22.8, "highest_NQR_line_MHz": 4.65}, "Sc2": {"Vzz_1e21_V_per_m2": 3.96, "asymmetry": 0.87, "isotope": "45Sc", "quadrupole_coupling_size_MHz": 21.1, "highest_NQR_line_MHz": 4.15}, "Pt1": {"Vzz_1e21_V_per_m2": 12.2, "asymmetry": 0.46, "Vzz_axis": "along c"}, "Pt2": {"Vzz_1e21_V_per_m2": 12.4, "asymmetry": 0.63, "Vzz_axis": "at 24° to its shortest bond (to Al)"}, "In": {"Vzz_1e21_V_per_m2": 3.45, "asymmetry": 0.47, "isotope": "115In", "quadrupole_coupling_size_MHz": 64.5, "highest_NQR_line_MHz": 10.5}, "Al1": {"Vzz_1e21_V_per_m2": 1.52, "asymmetry": 0.35, "isotope": "27Al", "quadrupole_coupling_size_MHz": 5.37, "highest_NQR_line_MHz": 1.57}, "Al2": {"Vzz_1e21_V_per_m2": 1.53, "asymmetry": 0.12, "isotope": "27Al", "quadrupole_coupling_size_MHz": 5.44, "highest_NQR_line_MHz": 1.63}, "Al3": {"Vzz_1e21_V_per_m2": 2.14, "asymmetry": 0.35, "isotope": "27Al", "quadrupole_coupling_size_MHz": 7.59, "highest_NQR_line_MHz": 2.22}}}, "ground_state": {"method": "r²SCAN", "program": "dft", "energy_above_hull_meV_per_atom": 33, "magnetic_order": "none"}, "notes_on_the_results": {"notes": ["By Löwdin's projections in the DFT code, Pt1's d orbitals hold 9.01 electrons, and dxy + dx²−y² − (dxz + dyz)/2 − dz² is 0.00, with z along the axis of Vzz; Pt2's d orbitals hold 9.02 electrons, and dxy + dx²−y² − (dxz + dyz)/2 − dz² is +0.03, with z along the axis of Vzz. These counts move charge from anions to cations, so they compare only between sites with like neighbours, and to about 0.03 electron. A positive imbalance makes Vzz more positive, but uneven p orbitals, which aren't counted, often outweigh it.", "The gradient at Pt1 and Pt2 is what is left of large parts that cancel.", "At Sc1, Sc2, In, Al1, Al2 and Al3, a coarser mesh of k-points may change the gradient by up to a quarter, or by 0.04 × 10²¹ V/m² where it is small.", "We haven't compared a gradient at Pt1 and Pt2 with measurement, so the known error doesn't cover it.", "Where the asymmetry is near 1, Vzz's sign and axis say little."]}, "run_times": {"this_property": ["r²SCAN single point with electric field gradients (8 atoms, 2,916 k-points): 97 s on 16 vCPUs (Intel Xeon).", "r²SCAN single point with electric field gradients on a coarser k-mesh as a check (8 atoms, 1,344 k-points): 68 s on 4 vCPUs (Intel Xeon).", "r²SCAN single point (8 atoms, 576 k-points): 15 s on 16 vCPUs (AMD EPYC).", "Together these used 34 vCPU-minutes."]}}